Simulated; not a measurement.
{"formula": "Ca4GeSb", "space_group": "P4/mmm", "property": "Mössbauer parameters", "of": {"nucleus": "121Sb"}, "method": {"name": "r²SCAN", "program": "dft", "known_error": "In our tests its isomer shifts missed 16 measured ones by 0.5 mm/s on average, and its quadrupole couplings missed 83 measured ones of various elements, three of them Sb's, by 10% in the median."}, "notes": ["The parameters are for atoms at rest. Velocities are for the γ ray of 37.13 keV. The coupling is eQVzz, for the ground level's tabulated quadrupole moment Q of −543 mb (Stone, IAEA, INDC(NDS)-0833, 2021).", "The isomer shift is against InSb, from the density at the nucleus by a straight line that is fitted to the measured shifts of 16 sites. In our tests that line put InSb itself at +0.47 mm/s, and not at zero. How well it ranks similar crystals hasn't been tested.", "Spin–orbit coupling is left out, which can move the gradients at and beside Sb. In our tests it moved some heavy elements' by next to nothing, and Bi's in Bi₂Se₃ by over half."], "structure": {"cell": {"a": 5.128, "c": 7.316}, "sites": [["Ca", "4i", 0, 0.5, 0.2332], ["Ge", "1a", 0, 0, 0], ["Sb", "1d", 0.5, 0.5, 0.5]], "relaxed_in": "r²SCAN", "starting_structure": "a guess, made by putting other elements into a known structure and scaling its cell"}, "values": {"sites": {"Sb": {"isomer_shift_mm_per_s": 1.82, "quadrupole_coupling_mm_per_s": -0.18, "Vzz_1e21_V_per_m2": 0.4, "asymmetry": 0, "Vzz_axis": "along c"}}}, "ground_state": {"method": "r²SCAN", "program": "dft", "energy_above_hull_meV_per_atom": 28, "magnetic_order": "none"}, "notes_on_the_results": {"notes": ["By Löwdin's projections, Sb's valence shell holds 1.57 s and 4.35 p electrons, of which the p orbital along the axis of Vzz holds 1.43 electrons, and the two across it 1.46 each on average. These counts move charge from anions to cations, so they compare only between sites with like neighbours, and to about 0.03 electron. In our tests an imbalance of under 0.2 electron followed the gradient poorly. In a few test crystals an s electron was worth about −19 mm/s of shift, and a p electron +1."]}, "run_times": {"this_property": ["r²SCAN single point with electric field gradients (6 atoms, 2,016 k-points): 10 s on 16 vCPUs (AMD EPYC).", "r²SCAN single point with electric field gradients (6 atoms, 972 k-points): 17 s on 4 vCPUs (AMD EPYC).", "r²SCAN single point (6 atoms, 490 k-points): 11 s on 4 vCPUs (AMD EPYC).", "Together these used 4.5 vCPU-minutes."]}}